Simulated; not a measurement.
{"formula": "MnPdPtIn", "space_group": "I-4m2", "property": "orbital make-up of the electronic states", "method": {"name": "r²SCAN, with Löwdin's projections of the states", "program": "our DFT code", "known_error": "In our tests on 61 crystals, our DFT code and VASP agreed within 0.05 eV on a centre and 1 point on a share nine times in ten, but another choice of orbitals often changes a share by 10 to 60% of itself, and typically moves a centre by 0.1 eV, or by 0.3 for an early metal's d and 0.7 for a metal's p."}, "notes": ["Our DFT code projects the states on free atoms' orbitals, made orthogonal by Löwdin's method, and our own script averages over energy, so counts and shares are approximate.", "A shell's centre is the mean energy of the middle 80% of its filled states, over all its element's atoms, and its marks are the means around their 10% and 90% points. Its count includes its share of the bonds, so a formally empty shell has one too.", "Energies are from the Fermi level, and states are counted down to −12 eV, or −17 for In 5s and In 5p. A shell may have gaps between its marks, so its centre is a mean and needn't be a level. Weight in a distant band can pull a mark far out, and the centre too.", "Densities of states are of both spins, and are converged to about 5%, except beside narrow peaks and in dips. Those at the Fermi level are averaged over about 0.1 eV, so beside a steep edge they take in its tail.", "The rest of the states lies in shells that aren't named, such as most elements' outer s, or in no orbital, as between the atoms. Most metals' empty p shells aren't projected on, so their neighbours' counts and shares take in part of that weight.", "These states are calculated without spin–orbit coupling, which would split In 5p and Pt 5d.", "The remaining notes are on the crystal's structure and ground state.", "r²SCAN can give a metal moments that are too large, or that the real one lacks, and can choose the wrong order."], "caution": "The crystal's structure or ground state is in some doubt; see the notes after the results.", "structure": {"cell": {"a": 4.66, "c": 5.991}, "sites": [["Mn", "2a", 0, 0, 0], ["Pd", "2c", 0, 0.5, 0.25], ["Pt", "2d", 0, 0.5, 0.75], ["In", "2b", 0, 0, 0.5]], "relaxed_in": "r²SCAN", "starting_structure": "a calculated one from the Alexandria database"}, "values": {"filled_shells": {"Mn 3d": {"electrons_per_atom": 5.4, "centre_eV": -3.46, "lower_mark_eV": -5.0, "upper_mark_eV": -1.7}, "Pd 4d": {"electrons_per_atom": 9.4, "centre_eV": -3.33, "lower_mark_eV": -5.1, "upper_mark_eV": -1.8}, "Pt 5d": {"electrons_per_atom": 9.1, "centre_eV": -3.57, "lower_mark_eV": -5.2, "upper_mark_eV": -1.9}, "In 5s": {"electrons_per_atom": 1.2, "centre_eV": -6.73, "lower_mark_eV": -8.8, "upper_mark_eV": -1.9}, "In 5p": {"electrons_per_atom": 2.4, "centre_eV": -3.92, "lower_mark_eV": -6.6, "upper_mark_eV": -0.7}}, "states_at_the_fermi_level_per_eV_per_atom": 0.36, "mean_states_per_eV_per_atom_in_ranges_from_the_fermi_level": {"−1.5 to 0 eV": 0.36, "−0.3 to 0 eV": 0.32, "0 to 0.3 eV": 0.36, "0 to 1.5 eV": 0.46}, "shares_at_the_fermi_level_percent": {"In 5p": 28, "Pt 5d": 20, "Pd 4d": 18, "Mn 3d": 14, "In 5s": 4, "the rest": 16}, "states_at_the_fermi_level_per_eV_per_atom_of_its_element": {"Mn 3d": 0.2, "Pd 4d": 0.26, "Pt 5d": 0.29, "In 5s": 0.058, "In 5p": 0.41}}, "ground_state": {"method": "r²SCAN", "program": "our DFT code", "energy_above_hull_meV_per_atom": 59, "magnetic_order": "antiferromagnetic"}, "notes_on_the_results": {"notes": ["Within 1.5 eV of the Fermi level the density of states, per eV and atom and averaged over about 0.1 eV, is highest (0.67) at +1.45 eV. Within 1.5 eV of the Fermi level it is lowest (0.30) at −0.25 eV.", "The remaining notes are on the crystal's structure and ground state.", "The crystal's relaxation began in space group F-43m with 4 atoms in the primitive cell, and didn't keep that symmetry.", "A non-collinear magnetic order, of which none was calculated, is likely to be lower."]}, "run_times": {"this_property": ["Our DFT code, r²SCAN single point with density of states (16 atoms, 6×6×6 k-mesh, 12×12×12 k-mesh for the density of states, spin-polarised): 73 s on 16 vCPUs (AMD EPYC)."]}}